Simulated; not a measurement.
{"formula": "Sr3MgSn3", "space_group": "C2/m", "property": "plasma frequency and Fermi velocity", "method": {"name": "r²SCAN", "program": "The DFT code and BoltzTraP2 26.3.1", "known_error": "In our tests on 28 metals, its plasma frequencies missed the measured ones by 13% in the median and were mostly too high, most of all in the magnets Fe and FeSn, at 1.7 and 2.6 times the measured."}, "notes": ["BoltzTraP2 interpolated the bands from 908 irreducible k-points. The sums over the Fermi surface are at 300 K, without spin–orbit coupling. The plasma frequency is Drude's, unscreened. All electrons are taken to have one mean free path λ, which isn't calculated. Correlations that make electrons heavier are left out."], "caution": "Some of these results are doubtful; see the notes after them.", "structure": {"cell": {"a": 12.215, "b": 5.042, "c": 15.927, "beta": 110.79}, "sites": [["Sr", "4i", 0.0231, 0, 0.3785], ["Sr", "4i", 0.0967, 0, 0.9215], ["Sr", "4i", 0.2406, 0, 0.2241], ["Mg", "4i", 0.2615, 0, 0.5922], ["Sn", "4i", 0.3718, 0, 0.4524], ["Sn", "4i", 0.3859, 0, 0.9241], ["Sn", "4i", 0.4613, 0, 0.766]], "relaxed_in": "r²SCAN", "starting_structure": "a calculated one from the Alexandria database"}, "values": {"plasma_frequency_eV": 1.1, "rms_fermi_velocity_1e5_m_per_s": 2.8, "resistivity_times_mean_free_path_1e-16_ohm_m2": 126, "lowest_plasma_frequency_eV": 0.59, "highest_plasma_frequency_eV": 1.45, "resistivity_times_mean_free_path_along_best_axis_1e-16_ohm_m2": 79.8, "resistivity_times_mean_free_path_along_worst_axis_1e-16_ohm_m2": 310}, "ground_state": {"method": "r²SCAN", "program": "dft", "energy_above_hull_meV_per_atom": 26, "magnetic_order": "none"}, "notes_on_the_results": {"notes": ["The plasma frequency is 1.45 eV along b, 1.09 at 8° from a and 0.59 at 8° from the normal to the ab plane, with a root mean square of 1.10. On their own k-mesh, these sums have 0.20 states per eV and atom at the Fermi level.", "The resistivity times λ is 79.8 × 10⁻¹⁶ Ω m² along b, 125 at 9° from the normal to the bc plane and 310 at 9° from c, with a harmonic mean of 126.", "In this method it has few carriers, whose number rests on a slight overlap of the bands, so these figures are only rough."]}, "run_times": {"this_property": ["r²SCAN single point with band energies, 7 runs (14 atoms, 120 k-points): from 17 s (bands at 55 k-points) to 70 s (bands at 908 k-points) on 16 vCPUs (AMD EPYC), summing to 5.6 min.", "BoltzTraP2, band interpolation and Boltzmann transport, 4 runs (14 atoms): from 3 s (6 bands, 55 irreducible k-points) to 6 s (7 bands, 908 irreducible k-points) on 4 vCPUs (AMD EPYC), summing to 18 s.", "Together these used 91 vCPU-minutes."]}}